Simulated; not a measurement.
{"formula": "Na2Sr2Tl", "space_group": "I4/mmm", "property": "electric field gradients and quadrupole couplings", "method": {"name": "r²SCAN", "program": "dft", "known_error": "In our tests on 74 crystals, 83 quadrupole couplings of various elements lay typically 10% from the measured ones, and within 25% four times in five, though small ones can be far off."}, "notes": ["The gradients are for atoms at rest. Vzz is the tensor's principal value of largest size. A coupling is the size of eQVzz/h, for the isotope's tabulated quadrupole moment Q (Stone, IAEA, INDC(NDS)-0833, 2021).", "Spin–orbit coupling is left out, which can move the gradients at and beside Tl. In our tests it moved some heavy elements' by next to nothing, and Bi's in Bi₂Se₃ by over half.", "We haven't compared a gradient at Tl with measurement, so the known error doesn't cover it."], "caution": "Some of these results are doubtful; see the notes after them.", "values": {"sites": {"Na": {"Vzz_1e21_V_per_m2": -0.1, "asymmetry": 0.0, "Vzz_axis": "along c", "isotope": "23Na", "quadrupole_coupling_size_MHz": 0.259, "highest_NQR_line_MHz": 0.129}, "Sr": {"Vzz_1e21_V_per_m2": 1.55, "asymmetry": 0.0, "isotope": "87Sr", "quadrupole_coupling_size_MHz": 11.4, "highest_NQR_line_MHz": 1.91}, "Tl": {"Vzz_1e21_V_per_m2": -12.0, "asymmetry": 0.0}}}, "structure": {"cell": {"a": 4.118, "c": 23.262}, "sites": [["Na", "4e", 0, 0, 0.2048], ["Sr", "4e", 0, 0, 0.4174], ["Tl", "2a", 0, 0, 0]], "relaxed_in": "r²SCAN", "starting_structure": "a calculated one from the Alexandria database"}, "ground_state": {"method": "r²SCAN", "program": "dft", "energy_above_hull_meV_per_atom": 19, "magnetic_order": "none"}, "notes_on_the_results": {"notes": ["At Sr and Tl, a coarser mesh of k-points may change the gradient by up to a quarter, or by 0.04 × 10²¹ V/m² where it is small."]}, "run_times": {"this_property": ["r²SCAN single point with electric field gradients, 2 runs (5 atoms): 23 s (1,024 k-points) and 31 s (2,048 k-points) on 4 vCPUs (Intel Xeon)."]}}